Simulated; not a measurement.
{"property": "adsorption energy", "adsorbate": "SiMe3(OH)", "adsorbate_name": "hydroxytrimethylsilane", "adsorbate_formula": "C3H10OSi", "surface": "bare Ru(0001)", "series": ["Adsorption of trimethylsilyl compounds, Me3SiX, on bare Ru(0001), changing the group X", "Adsorption of SiMe3(OH) on the close-packed faces of bare metals, changing the metal", "Adsorption of SiMe3(OH) on the metals, nitrides and oxides that meet in selective deposition, changing the surface", "Adsorption of SiMe3(OH) on Ru(0001), changing how the surface is ended"], "definition": "The energy of the slab with one adsorbate, less those of the relaxed clean slab and the free adsorbate, so that a negative one means binding. It has no zero-point, thermal or spin–orbit term.", "method": "Plane-wave PAW DFT, with a dipole correction and Gaussian smearing of 0.2 eV, extrapolated to none. r²SCAN+rVV10 relaxed the slabs at a cutoff of 570 eV with a shifted 2×2 mesh, and their energies are single points with a shifted 3×3 mesh. rev-vdW-DF2 and vdW-DF2 each relaxed the lowest structure and its references again, with no search of its own (so a looser form may be lower in it) and with the slab scaled to its own lattice, at 510 eV (570 for vdW-DF2). The free adsorbate is in a box, at Γ with 0.01 eV of smearing, relaxed from a conformer that the learned potential OrbMol chose. The DFT code's cutoffs are the middle of a smooth edge, and its single points have its search for lower electronic states. The slab's runs have no spin.", "slab": "The slab was cut from the bulk crystal, with 4 atomic layers. The lowest 2 are held at the bulk's places. Its cell has 64 Ru, and one adsorbate on one side, which is 0.99 per nm².", "search": "The learned potential PET-MAD with D3 and another learned potential proposed poses from 240 starts and 48 further moves. DFT took a few steps in 10 trials, and went on to relax 3. The search was for the whole molecule, and didn't look for its reactions, whose products may lie much lower. Starts were put in contact, so a barrier may lie between the gas and a structure here.", "known_errors": "Against 16 measured energies of NH₃ and small organic molecules on Cu, Ag, Au and Pt, r²SCAN+rVV10 failed our check. It missed them by 0.22 eV on average (31% of their mean), always binding too strongly, and changes between like cases by 0.22 eV (42%). The other methods' errors in the energies were 11% in rev-vdW-DF2, 34% in vdW-DF2 and 55% in RPBE (4 cases). None of those adsorbates had Si. Against the RPA on its own structures, on Cu, Ru, Mo and TiN, r²SCAN+rVV10 bound molecules more strongly by 0.42 eV on average (44%, in 38 cases), and atoms and radicals by 0.45 eV (12%, in 17). rev-vdW-DF2 did so by 21% and 13%. In 70 random cases, two searches that were at least as thorough as this one differed by over 0.05 eV in five (by up to 1.2 eV, or about 50%), and in a sixth only one of them found a minimum with the molecule whole. So a lower structure is missed in a few per cent or more. In 25 cases, 1.3 to 2 times the area moved the energy by 0.02 eV on average (1%), and 0.19 at most. On ten metallic faces two more held layers moved CO's and O's energies by 0.06 eV on average (2%), and by 0.13 at most.", "adsorption_energy_eV": {"r²SCAN+rVV10": -1.1, "rev-vdW-DF2": -0.9, "vdW-DF2": -0.69}, "agreement": "The 3 functionals agree on the sign. They span 0.41 eV, or 37% of r²SCAN+rVV10's value.", "log10_of_the_desorption_rate_per_s": {"about": "Only an estimate, which takes the binding energy for the barrier. Its prefactor of 1e16 per second is assumed, and could be off by two or three powers of ten. Each 0.1 eV of error in the energy is about another, and r²SCAN+rVV10 mostly binds too strongly, so the true rate is probably higher, and may lie outside the range. A reaction may come first.", "150 °C": {"r²SCAN+rVV10": 3, "range_over_the_functionals": [3, 8]}, "300 °C": {"r²SCAN+rVV10": 6, "range_over_the_functionals": [6, 10]}}, "in_r²SCAN+rVV10": {"geometry": {"about": "A bond here is a distance within 0.4 Å of the sum of two covalent radii, or 0.3 Å with H.", "binding": "Its O is bonded to 1 Ru of the surface.", "bonds_to_the_surface": {"adsorbate O (which had bonds to 1 H and 1 Si) to surface Ru": {"ang": [2.22], "bond_index_ICOBI": [0.21]}}, "height_of_its_lowest_O_over_the_outermost_Ru_ang": 2.25, "its_most_changed_bonds_free_and_adsorbed_ang": {"Si–O": [[1.657, 1.699]], "Si–C": [[1.867, 1.855], [1.867, 1.861], [1.858, 1.853]]}, "angles_free_and_adsorbed_deg": {"at its bonded O": [[117.7], [116.9]]}, "largest_move_in_the_slab_but_for_H_ang": {"Ru": 0.04}, "shortest_distance_to_its_periodic_images_ang": 5.92}, "parts_of_the_energy_eV": {"straining_the_slab": 0.04, "straining_the_adsorbate": 0.07, "between_its_periodic_images_without_the_slab": 0.0, "joining_the_two_in_those_shapes": -1.21}, "rVV10's_term_within_the_whole_eV": -0.48, "bader_charges_e": {"net_on_the_adsorbate's_atoms": 0.0, "at_its_closest_bonds_before_and_after": {"adsorbate O (which had bonds to 1 H and 1 Si)": [-1.43, -1.42], "surface Ru": [-0.06, 0.13]}}, "dipole_of_the_free_adsorbate_debye": 1.27, "work_function_clean_and_covered_eV": [5.15, 3.99], "d_band_centre_of_the_clean_site_from_the_fermi_level_eV": {"Ru": -1.59}, "structure": {"about": "In Å, from the slab's nearest atom, with z along the outward normal.", "cell_ang": [[10.788, 0.0, 0.0], [-5.394, 9.343, 0.0], [0.0, 0.0, 27.0]], "adsorbate": ["Si 0.00 0.89 3.53", "C 1.52 1.95 3.42", "H 1.61 2.59 4.30", "H 1.48 2.62 2.55", "H 2.43 1.35 3.33", "C 0.01 -0.21 5.03", "H -0.86 -0.86 5.05", "H 0.00 0.39 5.95", "H 0.91 -0.83 5.06", "C -1.55 1.91 3.45", "H -1.65 2.54 4.34", "H -1.54 2.59 2.58", "H -2.45 1.29 3.37", "O 0.04 -0.18 2.21", "H -0.23 -1.09 2.38"], "nearest_atoms_of_the_slab": ["Ru 0.00 0.00 0.00", "Ru 1.36 2.35 -0.04", "Ru -1.36 2.35 -0.04", "Ru -1.36 -2.37 -0.05", "Ru 1.35 -2.37 -0.05", "Ru 2.72 0.00 -0.05", "Ru 2.70 4.67 -0.04", "Ru -2.70 4.67 -0.04", "Ru -2.72 -0.01 -0.05", "Ru 0.00 4.67 -0.04", "Ru -4.05 2.33 -0.04", "Ru 4.05 2.33 -0.04"]}}, "as_the_other_functionals_relaxed_it": {"rev-vdW-DF2": {"lattice_longer_by_percent": 0.5, "bond_from_its_O_to_Ru_ang": 2.23}, "vdW-DF2": {"lattice_longer_by_percent": 3.6, "bond_from_its_O_to_Ru_ang": 2.36}}, "orbital_levels_from_the_vacuum_eV": {"about": "An empty level within 1.2 eV of the vacuum is left out.", "r²SCAN+rVV10": {"free_adsorbate": {"highest_filled": -6.87}}}, "runs_below": "They are those on the slab with its adsorbate, and any that ran out of memory. The references' had like inputs, and are left out with their warnings. The first steps were stopped after six on purpose, which the DFT code can call a failure.", "run_times": ["relaxations with a learned potential, and not DFT (79 atoms): 25 s on one shared H100.", "search for poses with the learned potential PET-MAD-S 1.6.0 and D3 (79 atoms): 743 s on 16 vCPUs (Intel Xeon).", "r²SCAN+rVV10 first steps from several poses in the DFT code, 3 runs (79 atoms): 504 to 879 s each on 8 vCPUs (AMD EPYC).", "r²SCAN+rVV10 relaxation, 3 runs (79 atoms): 250 to 816 s each on 8 vCPUs (AMD EPYC).", "r²SCAN+rVV10 single point (79 atoms): 580 s on 8 vCPUs (AMD EPYC).", "rev-vdW-DF2 relaxation (79 atoms): 457 s on 8 vCPUs (AMD EPYC).", "rev-vdW-DF2 single point (79 atoms): 116 s on 8 vCPUs (AMD EPYC).", "vdW-DF2 relaxation (79 atoms): 553 s on 8 vCPUs (AMD EPYC).", "vdW-DF2 single point (79 atoms): 98 s on 8 vCPUs (AMD EPYC)."]}